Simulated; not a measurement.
{"formula": "RbGeIO6", "space_group": "P312", "property": "electric field gradients and quadrupole couplings", "method": {"name": "r²SCAN", "program": "dft", "known_error": "In our tests on 74 crystals, 83 quadrupole couplings of various elements lay typically 10% from the measured ones, and within 25% four times in five, though small ones can be far off."}, "notes": ["The gradients are for atoms at rest. Vzz is the tensor's principal value of largest size. A coupling is the size of eQVzz/h, for the isotope's tabulated quadrupole moment Q (Stone, IAEA, INDC(NDS)-0833, 2021).", "Spin–orbit coupling is left out, which can move the gradients at and beside I. In our tests it moved some heavy elements' by next to nothing, and Bi's in Bi₂Se₃ by over half.", "The remaining notes are on the crystal's structure and ground state.", "The gap in r²SCAN is typically 20 to 30% too narrow, by our tests."], "structure": {"cell": {"a": 5.035, "c": 6.434}, "sites": [["Rb", "1a", 0, 0, 0], ["Ge", "1d", "1/3", "2/3", 0.5], ["I", "1f", "2/3", "1/3", 0.5], ["O", "6l", 0.3835, 0.002, 0.6663]], "relaxed_in": "r²SCAN", "starting_structure": "a calculated one from the Materials Project"}, "values": {"sites": {"Rb": {"Vzz_1e21_V_per_m2": -7.7, "asymmetry": 0.0, "isotope": "87Rb", "quadrupole_coupling_size_MHz": 24.9, "highest_NQR_line_MHz": 12.4}, "Ge": {"Vzz_1e21_V_per_m2": 1.46, "asymmetry": 0.0, "isotope": "73Ge", "quadrupole_coupling_size_MHz": 6.91, "highest_NQR_line_MHz": 1.15}, "I": {"Vzz_1e21_V_per_m2": 2.62, "asymmetry": 0.0, "Vzz_axis": "along c", "isotope": "127I", "quadrupole_coupling_size_MHz": 43.6, "highest_NQR_line_MHz": 13.1}, "O": {"Vzz_1e21_V_per_m2": 13.7, "asymmetry": 0.62, "isotope": "17O", "quadrupole_coupling_size_MHz": 8.5, "highest_NQR_line_MHz": 2.39}}}, "ground_state": {"method": "r²SCAN", "program": "dft", "energy_above_hull_meV_per_atom": 19, "magnetic_order": "none"}, "notes_on_the_results": {"notes": ["By Löwdin's projections, I's p orbital along the axis of Vzz holds 0.82 electrons, and the two across it 0.83 each on average. These counts move charge from anions to cations, so they compare only between sites with like neighbours, and to about 0.03 electron. In our tests an imbalance of under 0.2 electron followed the gradient poorly."]}, "run_times": {"this_property": ["r²SCAN single point with electric field gradients (9 atoms, 294 k-points): 11 s on 4 vCPUs (AMD EPYC).", "r²SCAN single point (9 atoms, 294 k-points): 14 s on 4 vCPUs (AMD EPYC).", "Together these used 1.7 vCPU-minutes."]}}